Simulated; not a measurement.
{"formula": "Sr2ZnIn3", "space_group": "Pmm2", "property": "electric field gradients and quadrupole couplings", "method": {"name": "r²SCAN", "program": "dft", "known_error": "In our tests on 74 crystals, 83 quadrupole couplings of various elements lay typically 10% from the measured ones, and within 25% four times in five, though small ones can be far off."}, "notes": ["The gradients are for atoms at rest. Vzz is the tensor's principal value of largest size. A coupling is the size of eQVzz/h, for the isotope's tabulated quadrupole moment Q (Stone, IAEA, INDC(NDS)-0833, 2021). A site's number counts its element's sites in the structure's order.", "Spin–orbit coupling is left out, which can move the gradients at and beside In. In our tests it moved some heavy elements' by next to nothing, and Bi's in Bi₂Se₃ by over half."], "caution": "Some of these results are doubtful; see the notes after them.", "values": {"sites": {"Sr1": {"Vzz_1e21_V_per_m2": 1.25, "asymmetry": 0.81, "isotope": "87Sr", "quadrupole_coupling_size_MHz": 9.19, "highest_NQR_line_MHz": 1.45}, "Sr2": {"Vzz_1e21_V_per_m2": 1.23, "asymmetry": 0.57, "isotope": "87Sr", "quadrupole_coupling_size_MHz": 9.1, "highest_NQR_line_MHz": 1.48}, "Zn": {"Vzz_1e21_V_per_m2": 7.95, "asymmetry": 0.05, "isotope": "67Zn", "quadrupole_coupling_size_MHz": 23.5, "highest_NQR_line_MHz": 7.03}, "In1": {"Vzz_1e21_V_per_m2": 13.2, "asymmetry": 0.36, "Vzz_axis": "along a", "isotope": "115In", "quadrupole_coupling_size_MHz": 246, "highest_NQR_line_MHz": 40.6}, "In2": {"Vzz_1e21_V_per_m2": 13.2, "asymmetry": 0.52, "Vzz_axis": "along a", "isotope": "115In", "quadrupole_coupling_size_MHz": 247, "highest_NQR_line_MHz": 40.2}, "In3": {"Vzz_1e21_V_per_m2": 12.4, "asymmetry": 0.07, "Vzz_axis": "along a", "isotope": "115In", "quadrupole_coupling_size_MHz": 231, "highest_NQR_line_MHz": 38.5}}}, "structure": {"cell": {"a": 4.211, "b": 4.888, "c": 8.471}, "sites": [["Sr", "1a", 0, 0, 0], ["Sr", "1b", 0, 0.5, 0.4886], ["Zn", "1c", 0.5, 0, 0.3238], ["In", "1c", 0.5, 0, 0.6462], ["In", "1d", 0.5, 0.5, 0.1716], ["In", "1d", 0.5, 0.5, 0.8287]], "relaxed_in": "r²SCAN", "starting_structure": "a calculated one from the Alexandria database"}, "ground_state": {"method": "r²SCAN", "program": "dft", "energy_above_hull_meV_per_atom": 36, "magnetic_order": "none"}, "notes_on_the_results": {"notes": ["By Löwdin's projections, In1's p orbital along the axis of Vzz holds 0.74 electrons, and the two across it 0.84 each on average; In2's p orbital along the axis of Vzz holds 0.76 electrons, and the two across it 0.93 each on average; In3's p orbital along the axis of Vzz holds 0.69 electrons, and the two across it 0.75 each on average. These counts move charge from anions to cations, so they compare only between sites with like neighbours, and to about 0.03 electron. In our tests an imbalance of under 0.2 electron followed the gradient poorly.", "At Sr1, Sr2 and Zn, a coarser mesh of k-points may change the gradient by up to a quarter, or by 0.04 × 10²¹ V/m² where it is small.", "Where the asymmetry is near 1, Vzz's sign and axis say little.", "The remaining notes are on the crystal's structure and ground state.", "Another structure of this formula, one from Alexandria in space group Cm, lies 32 meV per atom below the crystal."]}, "run_times": {"this_property": ["r²SCAN single point with electric field gradients, 2 runs (6 atoms): 15 s (1,100 k-points) and 28 s (2,184 k-points) on 16 vCPUs (AMD EPYC).", "r²SCAN single point (6 atoms, 500 k-points): 25 s on 4 vCPUs (AMD EPYC).", "Together these used 13 vCPU-minutes."]}}